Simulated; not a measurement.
{"formula": "Ba3YbTa2O9", "space_group": "P-3m1", "property": "plasma frequency and Fermi velocity", "method": {"name": "r²SCAN", "program": "The DFT code and BoltzTraP2 26.3.1", "known_error": "In our tests on 28 metals, its plasma frequencies missed the measured ones by 13% in the median and were mostly too high, most of all in the magnets Fe and FeSn, at 1.7 and 2.6 times the measured."}, "notes": ["BoltzTraP2 interpolated the bands from 306 irreducible k-points. The sums over the Fermi surface are at 300 K, without spin–orbit coupling. The plasma frequency is Drude's, unscreened. All electrons are taken to have one mean free path λ, which isn't calculated. Correlations that make electrons heavier are left out.", "The remaining notes are on the crystal's structure and ground state.", "r²SCAN binds trivalent Yb too weakly, by about 0.6 eV for each Yb atom beyond its usual error, and divalent YbCl₂ by 0.4, in our tests against measurement."], "caution": "Some of these results are doubtful; see the notes after them.", "structure": {"cell": {"a": 5.909, "c": 7.279}, "sites": [["Ba", "1a", 0, 0, 0], ["Ba", "2d", "1/3", "2/3", 0.3326], ["Yb", "1b", 0, 0, 0.5], ["Ta", "2d", "1/3", "2/3", 0.8332], ["O", "3e", 0.5, 0, 0], ["O", "6i", 0.1766, 0.8234, 0.6849]], "relaxed_in": "r²SCAN", "starting_structure": "a calculated one from the Open Quantum Materials Database"}, "values": {"plasma_frequency_eV": 0.55, "rms_fermi_velocity_1e5_m_per_s": 1.18, "resistivity_times_mean_free_path_1e-16_ohm_m2": 296, "lowest_plasma_frequency_eV": 0.55, "highest_plasma_frequency_eV": 0.57, "resistivity_times_mean_free_path_along_best_axis_1e-16_ohm_m2": 286, "resistivity_times_mean_free_path_along_worst_axis_1e-16_ohm_m2": 300}, "ground_state": {"method": "r²SCAN", "program": "dft", "energy_above_hull_meV_per_atom": 0, "magnetic_order": "none"}, "notes_on_the_results": {"notes": ["The plasma frequency is 0.55 eV in the ab plane and 0.57 along c, with a root mean square of 0.55. On their own k-mesh, these sums have 0.12 states per eV and atom at the Fermi level.", "The resistivity times λ is 300 × 10⁻¹⁶ Ω m² in the ab plane and 286 along c, with a harmonic mean of 296.", "r²SCAN puts ytterbium's filled 4f states too high, so the real crystal may be a semiconductor, with no Fermi surface.", "In this method it has few carriers, whose number rests on a slight overlap of the bands, so these figures are only rough.", "The remaining notes are on the crystal's structure and ground state.", "r²SCAN puts ytterbium's filled 4f states too high, which often closes a gap. In that functional the crystal's electrons nearly fill whole bands, so the real one may well be a semiconductor.", "Spin–orbit coupling takes the ground state's density of states at the Fermi level from 0.24 to 1.65 per eV per atom. So large a change may come from a sharp peak, and is then unreliable."]}, "run_times": {"this_property": ["r²SCAN single point with band energies, 5 runs (15 atoms, 288 k-points): from 7 s (bands at 55 k-points) to 35 s (bands at 320 k-points) on 16 vCPUs, summing to 1.8 min.", "BoltzTraP2, band interpolation and Boltzmann transport, 3 runs (15 atoms, 10 bands): from 4 s (101 irreducible k-points) to 7 s (306 irreducible k-points) on 4 vCPUs (AMD EPYC), summing to 17 s.", "Together these used 30 vCPU-minutes."]}}